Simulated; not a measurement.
{"formula": "TlAg3TiSe4", "space_group": "P-43m", "property": "relaxed structure and formation energy", "method": {"name": "r²SCAN+rVV10", "program": "our DFT code"}, "notes": ["A learned potential took the relaxation's first steps, and DFT finished it. No distortion of lower symmetry was looked for, except any that an order of spins or orbitals brings, so the crystal may be unstable against one.", "The values with spin–orbit coupling rest on a further run, with no atom moved. All the others leave it out. In our tests on six compounds, our DFT code and VASP differed by 0.01 eV per atom on average in the coupling's effect on the formation energy.", "The hull is built from a list of measured and predicted phases of these elements, in the same method. Most of those were relaxed by a learned potential and then loosely by DFT, which in a few left the potential's cell as it was.", "In our tests the cohesive energies of 22 transition metals missed by 0.4 eV per atom on average, and a compound carries its elements' errors in proportion.", "Without spin–orbit coupling, which lowers free atoms of Tl, Pb, Bi and Po, the cohesive energy is too high.", "The formation energy is relative to hcp Tl, fcc Ag, ω-Ti (lower in r²SCAN+rVV10 than its usual form) and trigonal Se.", "Our list of phases has no other structure of this formula, so none was compared.", "r²SCAN+rVV10 puts Cu's and Ag's filled d levels too high, so such a compound's gap is typically 0.6 to 1.1 eV too narrow, and can close."], "values": {"formation_energy_eV_per_atom": -0.535, "energy_above_hull_meV_per_atom": 48, "cohesive_energy_eV_per_atom": 3.6, "band_gap_eV": 1.47, "gap_is_direct": false, "least_direct_gap_eV": 1.96, "density_g_per_cm3": 5.85, "volume_Å3_per_atom": 28.12, "magnetic_order": "none", "formation_energy_with_spin_orbit_eV_per_atom": -0.517, "band_gap_with_spin_orbit_eV": 1.4, "least_direct_gap_with_spin_orbit_eV": 1.91, "dimensions_of_bonding": 3, "is_polar": false, "nearest_neighbours_Å": {"Ti–Se": 2.42, "Ag–Se": 2.65, "Tl–Se": 3.05}, "neighbours": {"Tl": "4 Se at 3.05 Å [TlSe₄ tetrahedron]", "Ag": "4 Se at 2.65 Å and 2 Ti at 3.16 Å [AgSe₄ tetrahedron, angles 97 to 116°]", "Ti": "4 Se at 2.42 Å and 6 Ag at 3.16 Å [TiSe₄ tetrahedron]", "Se": "1 Ti at 2.42 Å, 3 Ag at 2.65 Å and 1 Tl at 3.05 Å"}, "lowest_mixture_of_other_formulas": [{"formula": "Tl2Ag2TiSe4", "space_group": "C222", "share_of_atoms": 0.5, "formation_energy_eV_per_atom": -0.648, "structure_is_by_analogy": true}, {"formula": "Ag2Se", "space_group": "P2_12_12_1", "share_of_atoms": 0.333, "formation_energy_eV_per_atom": -0.125, "structure_is_from": "the Materials Project"}, {"formula": "TiSe2", "space_group": "P-3m1", "share_of_atoms": 0.167, "formation_energy_eV_per_atom": -1.304, "structure_is_from": "the Materials Project"}], "energy_above_that_mixture_meV_per_atom": 48}, "structure": {"cell": {"a": 6.325}, "sites": [["Tl", "1a", 0, 0, 0], ["Ag", "3c", 0, 0.5, 0.5], ["Ti", "1b", 0.5, 0.5, 0.5], ["Se", "4e", 0.2787, 0.2787, 0.2787]], "relaxed_in": "r²SCAN+rVV10", "before_relaxation": {"source": "a calculated one, made by putting other elements into a structure from the Materials Project or the Crystallography Open Database and relaxing it with the learned potential PET-OMat", "space_group": "P-43m", "cell": {"a": 6.432}, "sites": [["Tl", "1a", 0, 0, 0], ["Ag", "3c", 0, 0.5, 0.5], ["Ti", "1b", 0.5, 0.5, 0.5], ["Se", "4e", 0.2809, 0.2809, 0.2809]]}}, "notes_on_the_results": {"notes": ["Through its 4 Se, Tl shares corners with 12 Ag and 4 Ti. Through its 4 Se, Ag shares edges with 2 Ti, and corners with 4 Tl and 8 Ag (Ag–Se–Ag 115°). Through its 4 Se, Ti shares edges with 6 Ag, and corners with 4 Tl.", "No moments survive from a start with parallel spins.", "The band gap is indirect, from R to X. The least direct gap lies at M."], "on_the_method": {"known_error": "On compounds with a large volume per atom in our tests, it missed measured formation enthalpies by 0.06 eV per atom and volumes by 1.7% on average. Its competing phases and elements may have used any of our builds. Put on one zero, their energies agreed within 0.13 meV per atom in nine of ten, but about one magnetic run in fifty ended in another state."}}, "run_times": {"relaxation_and_ground_state": ["Our DFT code, r²SCAN+rVV10 single point, 3 runs (9 atoms): from 7 s (32 k-points) to 22 s (256 k-points) on 4 vCPUs (Intel Xeon), summing to 47 s.", "Our DFT code, r²SCAN+rVV10 relaxation (9 atoms, 32 k-points, 4 steps): 16 s on 4 vCPUs (Intel Xeon).", "Our DFT code, r²SCAN+rVV10 single point with band energies, 2 runs (9 atoms, 54 k-points): 19 s (bands at 10 k-points) and 25 s (bands at 19 k-points) on 4 vCPUs (Intel Xeon).", "Our DFT code, r²SCAN+rVV10+SOC single point with band energies (9 atoms, 32 k-points, bands at 9 k-points): 16 s on 16 vCPUs (Intel Xeon).", "Together these used 11 vCPU-minutes."]}}